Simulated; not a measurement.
{"formula": "CsCOF3", "space_group": "P2_1/c", "property": "electronic permittivity and Born charges", "method": {"name": "HSE06 perturbation theory, with the ions held, on the structure from r²SCAN", "program": "dft", "known_error": "In our tests of HSE06 on 19 crystals without moments, the electronic permittivity was typically 2% from the measured one, and at worst 35% too low."}, "notes": ["The indices and the reflectance, at normal incidence, hold well below the gap and above the vibrations, and the polarisability is by Clausius and Mossotti's relation. A single permittivity is a mean over directions, and the single index and the reflectance follow from the mean electronic permittivity. The principal indices are listed lowest first, and the birefringence is their spread.", "Tensors have x along a and y in the plane of a and b, and a Born tensor is that of the atom at its site's listed position, with a row for each direction of the field. An element's sites are numbered in the structure's order.", "The structure's stability wasn't tested in HSE06.", "The remaining notes are on the crystal's structure and ground state.", "The gap of a halide in r²SCAN is typically 25 to 35% too narrow, by our tests."], "structure": {"cell": {"a": 5.906, "b": 7.764, "c": 9.513, "beta": 90.67}, "sites": [["Cs", "4e", 0.2289, 0.1567, 0.1811], ["C", "4e", 0.2397, 0.7062, 0.0645], ["O", "4e", 0.0689, 0.7076, 0.5818], ["F", "4e", 0.2659, 0.6282, 0.9324], ["F", "4e", 0.2746, 0.5668, 0.1582], ["F", "4e", 0.4504, 0.703, 0.5797]], "relaxed_in": "r²SCAN", "starting_structure": "a calculated one from the Materials Project"}, "values": {"electronic_permittivity": 1.95, "refractive_index": 1.4, "principal_refractive_indices": [1.39, 1.393, 1.406], "birefringence": 0.016, "reflectance_below_the_gap": 0.027, "electronic_polarisability_Å3_per_formula_unit": 6.26, "electronic_permittivity_tensor": [[1.98, 0, 0], [0, 1.94, 0], [0, 0, 1.93]], "born_charges_e": [{"site": "Cs", "mean": 1.3, "tensor": [[1.27, -0.02, 0.02], [0, 1.28, 0.01], [0.02, 0.01, 1.35]]}, {"site": "C", "mean": 2.73, "tensor": [[3.14, -0.43, -0.08], [-0.49, 2.65, 0.05], [-0.12, 0.12, 2.39]]}, {"site": "O", "mean": -1.35, "tensor": [[-1.74, -0.48, 0.11], [-0.48, -1.29, 0.06], [0.12, 0.08, -1.03]]}, {"site": "F1", "mean": -0.86, "tensor": [[-0.56, 0.11, 0.15], [0.12, -0.7, -0.45], [0.15, -0.46, -1.31]]}, {"site": "F2", "mean": -0.89, "tensor": [[-0.62, 0.19, -0.13], [0.18, -1.2, 0.52], [-0.1, 0.49, -0.84]]}, {"site": "F3", "mean": -0.93, "tensor": [[-1.49, 0.39, -0.07], [0.34, -0.74, 0.03], [-0.07, 0.05, -0.56]]}]}, "ground_state": {"method": "r²SCAN", "program": "dft", "energy_above_hull_meV_per_atom": 0, "magnetic_order": "none"}, "run_times": {"this_property": ["HSE06 single point (24 atoms, 8 k-points): 11 s on 16 vCPUs (AMD EPYC).", "HSE06 DFPT permittivity and Born charges with their ground state (24 atoms, 8 k-points, further k-points of its own for the field's response): 71 s on 16 vCPUs (AMD EPYC).", "Together these used 22 vCPU-minutes."]}}